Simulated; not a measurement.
{"formula": "Li6GeI8", "space_group": "Fm-3m", "property": "band gap", "method": {"name": "HSE06, without phonons or spin–orbit coupling, but for the values that name the coupling", "program": "dft", "known_error": "In our tests on 31 oxides and halides of Zn, Cd, Ga, In, Ge, Sn or Sb, HSE06's gap was nearly always narrower than the measured one, by 0.55 eV on average."}, "notes": ["The change that spin–orbit coupling makes to the gap is from HSE06 made self-consistent with it."], "structure": {"cell": {"a": 11.95}, "sites": [["Li", "24d", 0, 0.25, 0.25], ["Ge", "4a", 0, 0, 0], ["I", "8c", 0.25, 0.25, 0.25], ["I", "24e", 0.2504, 0, 0]], "relaxed_in": "r²SCAN+rVV10", "starting_structure": "a calculated one from the Alexandria database"}, "values": {"band_gap_eV": 3.31, "gap_type": "indirect", "valence_top_at": "W", "conduction_bottom_at": "L", "least_direct_gap_eV": 3.64, "least_direct_gap_at": "L", "band_gap_with_spin_orbit_eV": 3.25, "least_direct_gap_with_spin_orbit_eV": 3.53}, "ground_state": {"method": "r²SCAN+rVV10", "program": "dft", "energy_above_hull_meV_per_atom": 1, "band_gap_eV": 2.84, "band_gap_with_spin_orbit_eV": 2.78, "magnetic_order": "none"}, "run_times": {"this_property": ["HSE06 single point with band energies, 2 runs (15 atoms): 6 s (2×2×2 k-mesh, bands at 1 k-point) and 11 s (3×3×3 k-mesh, bands at 3 k-points) on 16 vCPUs (AMD EPYC).", "HSE06+SOC single point with band energies (15 atoms, 2×2×2 k-mesh, bands at 1 k-point): 41 s on 32 vCPUs (Intel Xeon).", "Together these used 26 vCPU-minutes."]}}